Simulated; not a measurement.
{"formula": "Ge3SiTe4", "space_group": "Pmn2_1", "property": "spin–orbit splittings at the band edges", "method": {"name": "r²SCAN with spin–orbit coupling", "program": "dft", "known_error": "In our tests on 11 semiconductors with no atom heavier than tellurium, r²SCAN's split-off energies were typically 5% under the measured ones (in Carrier and Wei, arXiv:cond-mat/0403409), while its gaps are usually too narrow, and its spin splittings have had only one test against measurement (Sakano et al., arXiv:1205.3005)."}, "notes": ["The bands, and so the gap, were made self-consistent with spin–orbit coupling, with no atom moved.", "Coordinates of k are in the reciprocal axes of the conventional cell.", "The remaining notes are on the crystal's structure and ground state.", "The ground state's two gaps alone don't show whether spin–orbit coupling has inverted the bands."], "caution": "Some of these results are doubtful; see the notes after them.", "structure": {"cell": {"a": 11.828, "b": 5.929, "c": 5.978}, "sites": [["Ge", "2a", 0, 0.233, 0], ["Ge", "4b", 0.25, 0.2628, 0.4998], ["Si", "2a", 0, 0.7764, 0.4968], ["Te", "2a", 0, 0.244, 0.5379], ["Te", "2a", 0, 0.7507, 0.0476], ["Te", "4b", 0.2465, 0.7504, 0.5385]], "relaxed_in": "r²SCAN+rVV10", "starting_structure": "a calculated one from the Alexandria database"}, "values": {"r²SCAN_gap_without_the_coupling_eV": 0.23, "r²SCAN_gap_with_the_coupling_eV": 0.13, "valence_top_at": "near k = (0.27, 0.36, 0)", "conduction_bottom_at": "near k = (0.01, 0.5, 0.46)", "valence_spin_splitting_meV": 110, "conduction_spin_splitting_meV": 10}, "ground_state": {"method": "r²SCAN+rVV10", "program": "dft", "energy_above_hull_meV_per_atom": 110, "magnetic_order": "none"}, "notes_on_the_results": {"notes": ["In so narrow a gap the coupling may have inverted the bands, which this calculation doesn't check.", "Without the coupling, neither edge is a threefold level that lies clear of the other bands, so no split-off energy is given.", "Spins at the valence edge: the band's two branches lie 112 meV apart. The edge lies 0.188 Å⁻¹ from the zone-boundary point k = (0.5, 0.5, 0), where time reversal makes them meet, and 768 meV higher than the band there. That is more than the splitting, so the edge has been moved by something else, and no linear coefficient describes it.", "Spins at the conduction edge: the band's two branches lie 10 meV apart. The edge lies 0.044 Å⁻¹ from the zone-boundary point k = (0, 0.5, 0.5), where time reversal makes them meet, and 14 meV lower than the band there. That is more than the splitting, so the edge has been moved by something else, and no linear coefficient describes it.", "The remaining notes are on the crystal's structure and ground state.", "In r²SCAN+rVV10, a gap as narrow as this crystal's is often half the real one, or less."]}, "run_times": {"this_property": ["r²SCAN single point, 2 runs (16 atoms): 18 s (24 k-points) and 45 s (100 k-points) on 4 vCPUs (AMD EPYC).", "r²SCAN single point with band energies, 4 runs (16 atoms, 64 k-points): from 16 s (bands at 21 k-points) to 41 s (bands at 96 k-points) on 16 vCPUs (AMD EPYC), summing to 99 s.", "r²SCAN single point with band energies, 2 runs (16 atoms, 64 k-points, bands at 7 k-points): 36 to 37 s each on 4 vCPUs (AMD EPYC).", "r²SCAN+SOC single point with band energies (16 atoms, 48 k-points, with a search for the band edges over many further k-points): 2.4 min on 16 vCPUs (AMD EPYC).", "Together these used 73 vCPU-minutes."]}}